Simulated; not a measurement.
{"formula": "V3Mn3Si2", "space_group": "R32", "property": "electric field gradients and quadrupole couplings", "method": {"name": "r²SCAN", "program": "dft", "known_error": "In our tests on 74 crystals, none a known magnet or with a U, 83 quadrupole couplings lay typically 10% from the measured ones, but small ones can be far off, and in four salts with nearly degenerate d orbitals Fe's Mössbauer splittings were mostly 1.6 to 3 times too large."}, "notes": ["The gradients are for atoms at rest. Vzz is the tensor's principal value of largest size. A coupling is the size of eQVzz/h, for the isotope's tabulated quadrupole moment Q (Stone, IAEA, INDC(NDS)-0833, 2021).", "The gradients are those of the magnetic state, whose order, uneven filling of the orbitals or slight distortion can give a site a gradient or an asymmetry that the structure's symmetry forbids. Where it makes a site's atoms differ, the largest is given. An NQR line leaves out the hyperfine field of that order, which would split it.", "The remaining notes are on the crystal's structure and ground state.", "r²SCAN can give a metal moments that are too large, or that the real one lacks, and can choose the wrong order."], "caution": "Some of these results are doubtful; see the notes after them.", "values": {"sites": {"V": {"Vzz_1e21_V_per_m2": 0.95, "asymmetry": 0.76, "Vzz_axis": "towards a neighbouring Mn", "isotope": "51V", "quadrupole_coupling_size_MHz": 1.2, "highest_NQR_line_MHz": 0.241}, "Mn": {"Vzz_1e21_V_per_m2": 1.37, "asymmetry": 0.04, "isotope": "55Mn", "quadrupole_coupling_size_MHz": 11.0, "highest_NQR_line_MHz": 3.28}, "Si": {"Vzz_1e21_V_per_m2": 0.13, "asymmetry": 0.0}}}, "structure": {"cell": {"a": 6.486, "c": 7.91}, "sites": [["V", "9d", 0.7513, 0, 0], ["Mn", "9e", 0.2537, 0, 0.5], ["Si", "6c", 0, 0, 0.2544]], "relaxed_in": "r²SCAN", "starting_structure": "a calculated one, made by putting other elements into a structure from the Materials Project or the Crystallography Open Database and relaxing it with the learned potential PET-OMat"}, "ground_state": {"method": "r²SCAN", "program": "dft", "energy_above_hull_meV_per_atom": 33, "magnetic_order": "ferrimagnetic"}, "notes_on_the_results": {"notes": ["By Löwdin's projections, V's d orbitals hold 4.07 electrons, and dxy + dx²−y² − (dxz + dyz)/2 − dz² is +0.03, with z along the axis of Vzz. These counts move charge from anions to cations, so they compare only between sites with like neighbours, and to about 0.03 electron. A positive imbalance makes Vzz more positive, but uneven p orbitals, which aren't counted, often outweigh it.", "At Mn and Si, a coarser mesh of k-points may change the gradient by up to a quarter, or by 0.04 × 10²¹ V/m² where it is small."]}, "run_times": {"this_property": ["r²SCAN single point with electric field gradients, 2 runs (8 atoms, spin-polarised): 83 s (2,048 k-points) and 2.3 min (4,394 k-points) on 16 vCPUs (AMD EPYC).", "r²SCAN single point (8 atoms, 1,024 k-points, spin-polarised): 51 s on 16 vCPUs (AMD EPYC).", "Together these used 72 vCPU-minutes."]}}